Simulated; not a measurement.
{"subject": "Diffusion of one In adatom at a close-packed step of Au(100)", "series": ["Adatoms at a close-packed step of Au(100), in which the adatom changes", "In adatoms at a close-packed step of metals' fcc (100) faces, in which the substrate's metal changes"], "substrate": "The cell has Au₈₀ and one adatom, in 11.60 × 13.29 Å at 84°, and is 24.1 Å high. It was cut from the fcc crystal (a = 4.101 Å in r²SCAN+rVV10), with close-packed rows along x, and its lowest 40 atoms are held. The slab is the vicinal (9 1 1) face, whose straight steps have no kinks and lie only four or five rows apart. The clean slab was relaxed in each semilocal method, also from one random shake, which found nothing lower by over 0.02 eV. No other reconstruction was tried, whatever the real face does.", "method": {"r²SCAN+rVV10": "Plane-wave PAW in the DFT code, with a cutoff of 450 eV (the middle of a smooth one), 3 × 3 k-points centred on Γ, Gaussian smearing of 0.15 eV extrapolated to zero, and a dipole correction. Sites and saddles were run without spin, unless a test of each found a lower magnetic state. Each site and saddle is converged to 0.03 eV/Å on DFT's own forces, and each saddle's DFT curvature along its path is negative or nearly zero, unless a doubt says otherwise. Forces had an SCF tolerance of 1e-6 eV an atom, which is looser than the default. Each energy had the default, and the program's search for lower electronic states.", "PBEsol": "Converged in the same way at its own lattice constant (-0.4%), with a cutoff of 420 eV. Its points began at r²SCAN+rVV10's, and it had no search of its own for other sites or paths.", "RPBE": "Converged in the same way at its own lattice constant (+2.4%), with a cutoff of 420 eV. Its points began at r²SCAN+rVV10's, and it had no search of its own for other sites or paths.", "search": "The learned potential PET-MAD-S v1.6.0, corrected to this case's 40 r²SCAN+rVV10 points, proposed the structures. From 19 unlike places it found 4 sites and traced 6 paths between sites, and 1 exchange with one surface atom, of which DFT followed the lowest if it came within about 0.6 eV of the hops. Every energy here is DFT's, but which sites a saddle joins, and the stability of each point in other directions, rest on that corrected potential.", "left_out": "The energies have no zero-point or thermal part, and no spin–orbit coupling. The cell is neutral, and the surface has no defects but those named."}, "known_errors": ["Against 5 measured barriers along steps, r²SCAN+rVV10's median error is 35% (0.27 eV), and against 10 measured Ehrlich–Schwoebel barriers it is 0.15 eV (120% of their mean size), with 0.68 eV the worst. PBEsol's are 39% and 136%, and RPBE's 30% and 98%. Always guessing the median measured value would err by 18% and 0.05 eV (44%), so both miss our marks. It was noticed afterwards that one measured descent probably counts from a trap at the step's brink. Counted so, r²SCAN+rVV10's median error falls to 0.10 eV (85%), which still misses. Real steps have kinks, at which descent can be easier. On flat faces, mostly of metals, r²SCAN+rVV10's barriers have a median error of 26% against 87 measurements, which misses our mark of 20%.", "Against 26 measured adsorption energies of metal atoms, nearly all on metals, r²SCAN+rVV10's median error is 26% (0.53 eV; always guessing the measured median gives 15%), and it binds too strongly in 21. That misses our mark of 10%.", "A harder search from other starts, begun on another potential, was made for 7 random cases of this sort (1 slower one had not ended, and may do worse). It changed none of 27 barriers by over 0.03 eV, and 1 more had a value in only one of the searches. Rearranged structures are only met by chance, and it met one over 0.1 eV below the usual search's lowest in none of those cases.", "In 4 random cases at steps, one more layer with a finer k-mesh and more vacuum changed barriers by a mean of 0.02 eV (4% of their mean size) and at most 0.05 eV, and adsorption energies by a mean of 0.01 eV (1% or less of their mean size) and at most 0.01 eV. It changed one case's Ehrlich–Schwoebel barriers by more, from +0.09 to -0.06 eV by a hop, and from -0.07 to -0.16 by exchange. Wider terraces weren't tried. "], "meanings": "An adsorption energy is from the clean slab and the free atom, and is negative where the atom binds. The terrace's hop runs along the step, between the first and second rows behind the edge's own. A barrier for descending counts from the lowest site at the brink, or from the terrace's if the brink has none. An Ehrlich–Schwoebel barrier is the descent's saddle less that of the terrace's hop. In an exchange the adatom takes the place of an atom of the edge, and pushes it out to the step's foot. Exchange on the terrace and along the foot isn't covered, though on some (100) faces it is the terrace's easier move.", "energies_eV": {"barrier for hopping on the terrace": {"r²SCAN+rVV10": 0.443, "PBEsol": 0.47, "RPBE": 0.296}, "barrier for hopping along the step's foot": {"r²SCAN+rVV10": 0.304, "PBEsol": 0.321, "RPBE": 0.21}, "barrier for descending by a hop": {"r²SCAN+rVV10": 0.533, "PBEsol": 0.54, "RPBE": 0.337}, "Ehrlich–Schwoebel barrier, by a hop": {"r²SCAN+rVV10": 0.142, "PBEsol": 0.109, "RPBE": 0.074}, "barrier for descending by exchange": {"r²SCAN+rVV10": 0.452, "PBEsol": 0.52, "RPBE": 0.356}, "Ehrlich–Schwoebel barrier, by exchange": {"r²SCAN+rVV10": 0.061, "PBEsol": 0.09, "RPBE": 0.093}, "energy at the step's foot, from the terrace": {"r²SCAN+rVV10": -0.123, "PBEsol": -0.12, "RPBE": -0.034}, "adsorption energy at the step's foot": {"r²SCAN+rVV10": -3.635, "PBEsol": -3.648, "RPBE": -2.644}}, "agreement_between_methods": ["The barrier for hopping along the step's foot spans 0.111 eV among these 3 methods, or 40% of their mean size.", "The adsorption energy at the step's foot spans 1.004 eV among these 3 methods, or 30% of their mean size.", "Of descent by a hop and descent by exchange, descent by exchange is lower in r²SCAN+rVV10 and PBEsol, while the two lie within 0.02 eV in RPBE.", "They agree on the sign of each energy that more than one of them gives."], "rates_per_second": {"about": "At 25, 100, 250 and 400 °C, for crossing one copy of that saddle from the site that its barrier counts from, by transition-state theory with no tunnelling or recrossing. Every method takes r²SCAN+rVV10's prefactors, which treat the adatom alone, on a held slab, as a quantum harmonic oscillator. The prefactors haven't been checked against measurements, and an error of 0.1 eV in a barrier changes a rate 49-fold at 25 °C and 5.6-fold at 400 °C.", "hopping on the terrace": {"prefactor": "2.9e12, 2.9e12, 2.9e12, 2.9e12 (from vibrations of 2.4, 2.6 and 3.0 THz at the site, and 2.0 and 3.4 THz across the saddle)", "r²SCAN+rVV10": "9.5e4, 3.0e6, 1.6e8, 1.4e9", "PBEsol": "3.3e4, 1.3e6, 8.6e7, 8.8e8", "RPBE": "2.9e7, 2.9e8, 4.1e9, 1.8e10", "fastest_over_slowest": "8.7e2, 2.2e2, 47, 20"}, "hopping along the step's foot": {"prefactor": "2.8e12, 2.8e12, 2.8e12, 2.8e12 (from vibrations of 2.3, 2.8 and 2.8 THz at the site, and 2.1 and 3.0 THz across the saddle)", "r²SCAN+rVV10": "2.1e7, 2.2e8, 3.3e9, 1.5e10", "PBEsol": "1.1e7, 1.3e8, 2.3e9, 1.1e10", "RPBE": "8.0e8, 4.1e9, 2.7e10, 7.5e10", "fastest_over_slowest": "75, 32, 12, 6.8"}, "descending by a hop": {"prefactor": "2.5e12, 2.5e12, 2.5e12, 2.5e12 (from vibrations of 2.5, 2.5 and 3.0 THz at the site, and 2.1 and 3.5 THz across the saddle)", "r²SCAN+rVV10": "2.5e3, 1.6e5, 1.8e7, 2.6e8", "PBEsol": "1.9e3, 1.3e5, 1.6e7, 2.3e8", "RPBE": "5.1e6, 7.1e7, 1.4e9, 7.6e9", "fastest_over_slowest": "2.7e3, 5.5e2, 90, 33"}, "descending by exchange": {"prefactor": "2.9e12, 2.9e12, 2.9e12, 2.9e12 (assumed to be that for hopping on the terrace, so these rates may be tenfold off or more)", "r²SCAN+rVV10": "6.7e4, 2.3e6, 1.3e8, 1.2e9", "PBEsol": "4.7e3, 2.8e5, 2.8e7, 3.7e8", "RPBE": "2.8e6, 4.5e7, 1.1e9, 6.3e9", "fastest_over_slowest": "5.9e2, 1.6e2, 38, 17"}}, "sites_and_saddles_in_r²SCAN+rVV10": {"terrace site": {"nearest_neighbours_A": "1 Au at 2.77, 2 Au at 2.78, 1 Au at 2.79", "distance_beyond_the_edge's_row_A": -4.27, "height_over_the_edge's_row_A": 1.96, "most_displaced_atom_of_the_slab": "Au, by 0.13 Å", "adatom's_Bader_charge_e": 0.63, "adatom's_Hirshfeld_moment_muB": 0.0, "change_in_the_work_function_eV": -0.23, "atoms_around_the_adatom_A": "In 0.00 0.00 0.00; Au -1.54 -1.19 -1.97; Au 1.56 -1.19 -1.97; Au 1.55 1.72 -1.54; Au -1.54 1.73 -1.55; Au 0.01 0.59 -3.79"}, "saddle on the terrace": {"energy_over_the_terrace_site_eV": 0.443, "nearest_neighbours_A": "1 Au at 2.72, 1 Au at 2.73", "distance_beyond_the_edge's_row_A": -4.26, "height_over_the_edge's_row_A": 2.42, "most_displaced_atom_of_the_slab": "Au, by 0.08 Å", "adatom's_Bader_charge_e": 0.6, "adatom's_Hirshfeld_moment_muB": 0.0, "change_in_the_work_function_eV": -0.37, "adatom's_rough_share_of_the_motion_along_the_path": 0.96, "atoms_around_the_adatom_A": "In 0.00 0.00 0.00; Au 0.01 -1.14 -2.47; Au 0.02 1.82 -2.04; Au -2.88 -1.07 -2.45; Au -2.88 1.75 -2.04; Au 2.90 -1.08 -2.45; Au 2.90 1.74 -2.04"}, "site at the brink": {"energy_over_the_terrace_site_eV": 0.053, "nearest_neighbours_A": "2 Au at 2.77, 2 Au at 2.80", "distance_beyond_the_edge's_row_A": -1.38, "height_over_the_edge's_row_A": 1.9, "most_displaced_atom_of_the_slab": "Au, by 0.12 Å", "adatom's_Bader_charge_e": 0.61, "adatom's_Hirshfeld_moment_muB": 0.0, "change_in_the_work_function_eV": -0.24, "atoms_around_the_adatom_A": "In 0.00 0.00 0.00; Au -1.53 -1.26 -1.94; Au 1.53 -1.26 -1.94; Au 1.50 1.72 -1.62; Au -1.50 1.72 -1.63; Au 0.00 0.63 -3.81"}, "saddle of the descent by a hop": {"energy_over_the_terrace_site_eV": 0.586, "nearest_neighbours_A": "2 Au at 2.71", "distance_beyond_the_edge's_row_A": 0.78, "height_over_the_edge's_row_A": 2.13, "most_displaced_atom_of_the_slab": "Au, by 0.10 Å", "adatom's_Bader_charge_e": 0.6, "adatom's_Hirshfeld_moment_muB": 0.0, "change_in_the_work_function_eV": -0.44, "adatom's_rough_share_of_the_motion_along_the_path": 0.99, "atoms_around_the_adatom_A": "In 0.00 0.00 0.00; Au 1.54 -0.44 -2.18; Au -1.54 -0.44 -2.18; Au 0.00 1.51 -3.64; Au 1.45 -3.27 -2.54; Au -1.45 -3.28 -2.54"}, "saddle of the descent by exchange": {"energy_over_the_terrace_site_eV": 0.505, "nearest_neighbours_A": "1 Au at 2.64, 1 Au at 2.67, 1 Au at 2.76, 1 Au at 3.03", "distance_beyond_the_edge's_row_A": -0.53, "height_over_the_edge's_row_A": 0.88, "most_displaced_atom_of_the_slab": "Au, by 1.96 Å, with its neighbours 1 Au at 2.63, 1 In at 2.64, 1 Au at 2.82, 1 Au at 2.98 Å", "adatom's_Bader_charge_e": 0.76, "adatom's_Hirshfeld_moment_muB": 0.0, "change_in_the_work_function_eV": -0.18, "adatom's_rough_share_of_the_motion_along_the_path": 0.39, "atoms_around_the_adatom_A": "In 0.00 0.00 0.00; Au -0.94 2.47 -0.17; Au -0.56 -2.38 -1.08; Au 2.59 0.63 -0.72; Au 0.94 -0.34 -2.86; Au 2.38 -2.19 -1.12; Au -1.86 -0.38 -2.85; Au -3.31 0.77 -0.76; Au 1.00 2.54 -2.21; Au -3.40 -2.14 -1.12; Au -2.09 2.61 -2.53"}, "site at the step's foot": {"energy_over_the_terrace_site_eV": -0.123, "nearest_neighbours_A": "2 Au at 2.81, 2 Au at 2.84, 1 Au at 2.90", "distance_beyond_the_edge's_row_A": 3.04, "height_over_the_edge's_row_A": 0.05, "most_displaced_atom_of_the_slab": "Au, by 0.20 Å", "adatom's_Bader_charge_e": 0.67, "adatom's_Hirshfeld_moment_muB": 0.0, "change_in_the_work_function_eV": -0.18, "atoms_around_the_adatom_A": "In 0.00 0.00 0.00; Au 1.50 1.78 -1.58; Au -1.51 1.77 -1.58; Au 1.57 -1.09 -2.10; Au -1.58 -1.08 -2.09; Au 0.00 -2.86 -0.48; Au -0.01 0.56 -3.90"}, "saddle along the step's foot": {"energy_over_the_terrace_site_eV": 0.182, "nearest_neighbours_A": "1 Au at 2.75, 1 Au at 2.84, 1 Au at 3.01, 1 Au at 3.02", "distance_beyond_the_edge's_row_A": 2.71, "height_over_the_edge's_row_A": 0.49, "most_displaced_atom_of_the_slab": "Au, by 0.33 Å", "adatom's_Bader_charge_e": 0.63, "adatom's_Hirshfeld_moment_muB": 0.0, "change_in_the_work_function_eV": -0.21, "adatom's_rough_share_of_the_motion_along_the_path": 0.97, "atoms_around_the_adatom_A": "In 0.00 0.00 0.00; Au -0.02 -0.73 -2.65; Au -0.02 2.10 -1.91; Au 1.43 -2.50 -0.85; Au -1.46 -2.51 -0.85; Au 2.91 -0.62 -2.36; Au -2.94 -0.62 -2.35; Au 2.88 2.17 -2.03; Au -2.91 2.17 -2.03"}}, "clean_surface": {"work_function_eV": {"r²SCAN+rVV10": 5.13, "PBEsol": 5.18, "RPBE": 4.89}}, "free_atom": {"moment_muB": {"r²SCAN+rVV10": 1.0, "PBEsol": 1.0, "RPBE": 1.0}}, "run_times": ["r²SCAN+rVV10 relaxation of a bulk metal in the DFT code (1 atoms): 8 s on 8 vCPUs (AMD EPYC).", "r²SCAN+rVV10 relaxation of a clean slab (80 atoms): 1,035 s on 16 vCPUs (AMD EPYC 9755).", "search for sites and paths on the learned potential PET-MAD-S v1.6.0 (81 atoms): 311 s on 8 vCPUs (Intel Xeon).", "r²SCAN+rVV10 single points that steer the search in the DFT code, 7 runs (81 atoms): 17 to 35 s each on one H100.", "search for sites and paths on the learned potential PET-MAD-S v1.6.0, corrected to the DFT points so far, 3 runs (81 atoms): 176 to 605 s each on 8 vCPUs (AMD EPYC, Intel Xeon).", "r²SCAN+rVV10 points that settle a minimum, and its search for lower states, in the DFT code, 3 runs (81 atoms): 38 to 47 s each on one H100.", "r²SCAN+rVV10 points that settle a saddle, and its search for lower states, in the DFT code, 4 runs (81 atoms): 43 to 57 s each on one H100.", "r²SCAN+rVV10 single point of a clean slab, with the search for lower states, in the DFT code (80 atoms): 721 s on 16 vCPUs (AMD EPYC).", "r²SCAN+rVV10 states of a free atom in the DFT code (1 atoms): 169 s on 8 vCPUs (AMD EPYC).", "r²SCAN+rVV10 single points for the adatom's vibrations in the DFT code, 6 runs (81 atoms): 24 to 43 s each on one H100.", "PBEsol relaxation of a bulk metal in the DFT code (1 atoms): 7 s on 8 vCPUs (AMD EPYC).", "PBEsol relaxation of a clean slab, 2 runs (80 atoms): 87 to 817 s each on 16 vCPUs (Intel Xeon 6975P-C, Intel Xeon Platinum 8488C).", "PBEsol single point of a clean slab, with the search for lower states, in the DFT code (80 atoms): 424 s on 16 vCPUs (Intel Xeon 6975P-C).", "PBEsol states of a free atom in the DFT code (1 atoms): 49 s on 8 vCPUs (AMD EPYC).", "PBEsol points that settle a minimum, and its search for lower states, in the DFT code, 3 runs (81 atoms): 27 to 49 s each on one H100.", "PBEsol points that settle a saddle, and its search for lower states, in the DFT code, 4 runs (81 atoms): 29 to 57 s each on one H100.", "RPBE relaxation of a bulk metal in the DFT code (1 atoms): 7 s on 8 vCPUs (AMD EPYC).", "RPBE relaxation of a clean slab, 2 runs (80 atoms): 122 to 603 s each on 16 vCPUs (AMD EPYC 9755).", "RPBE single point of a clean slab, with the search for lower states, in the DFT code (80 atoms): 672 s on 16 vCPUs (AMD EPYC 9755).", "RPBE states of a free atom in the DFT code (1 atoms): 86 s on 8 vCPUs (AMD EPYC).", "RPBE points that settle a minimum, and its search for lower states, in the DFT code, 3 runs (81 atoms): 30 to 39 s each on one H100.", "RPBE points that settle a saddle, and its search for lower states, in the DFT code, 4 runs (81 atoms): 32 to 57 s each on one H100."]}